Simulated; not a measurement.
{"material": "ZrO2 with La on 6.25% of the cation sites and Ta on 6.25% of the cation sites, as a (001) film at +2% biaxial strain", "wanted": "its permittivity, stiffness and piezoelectric constants", "series": ["Fluorite oxides with 2 La on cation sites and 2 Ta on cation sites, in a cell of 32 formula units, as a (001) film at +2% strain: the host changes", "ZrO2 with 2 X on cation sites and 2 Ta on cation sites, in a cell of 32 formula units, as a (001) film at +2% strain: the element X changes", "ZrO2 with 2 La on cation sites and 2 Ta on cation sites, in a cell of 32 formula units, as a (001) film: the strain changes"], "method": "Plane-wave PAW DFT in our DFT code, at 0 K, in a neutral periodic cell of 32 formula units, Zr28La2Ta2O64, with a smooth cutoff centred at 570 eV (510 in HSE06). Structures were searched with the learned potential PET-MAD, and relaxed on the forces of r²SCAN+rVV10. The cations are in one fixed quasi-random arrangement. The search for the tetragonal phase leans against forms in which Hf and Zr lose their eighth bond, so such a form can lie lower. The film is a bulk cell with no surfaces, whose plane is held at this strain from the same composition's stress-free polar phase (positive is tensile). It can stretch and shear out of that plane. The other phases are clamped to that plane, each in the lowest of the orientations that fit it best. One that wasn't found may last in an orientation that fits less well. Values in r²SCAN, PBEsol and LDA are each relaxed again in that functional, on its own lattice. Gaps are between the last filled and the first empty level on four k-points that include Γ, after a search for lower electronic states, and HSE06's are on the r²SCAN+rVV10 structures. Optical permittivities and Born charges are by perturbation theory, on k-points that our DFT code refines. The ions' harmonic response, the stiffness and the Berry phases are by finite differences on the k-point (¼, ¼, ¼).", "definitions": "Permittivities are relative and at fixed strain, stiffnesses are at fixed field, and piezoelectric constants are the proper ones. All are those of one domain, with no part from moving walls, hopping defects or a change of phase. Axes 1, 2 and 3 are x, y and z, which lie along or near each cell's a, b and c. In the polar phase a is the long axis, and c points along the polarisation as counted from the fluorite structure. The tetragonal phase has a cell like the fluorite's, and its fourfold axis is that of its largest shift, which is usually a. d33f is along the normal of the film, with the plane across it clamped. A mean is a third of the trace. Stiffnesses are the slopes of the stress in the strained state, and C13 is that of σ3. The effective polar frequency is that at which one vibration with all the Born charges' strength would give the ions' part of the permittivity. The shifts are means along axis 3, for a field or a strain along it, and linearity is tested only there. Coordinations are Hoppe's effective ones.", "known_errors": ["Mean errors of r²SCAN+rVV10 against measurements at room temperature, with marks that were set beforehand: monoclinic and polar fluorites' static permittivity, 17% on 4 values (mark 25%); bulk yttria-stabilised zirconia's static permittivity, 21% on 4 values (mark 20%) and 44% on 1 change with doping, which misses; doped tetragonal and cubic films' static permittivity, 41% on 6 values (mark 25%), which misses; yttria-stabilised zirconia's optical permittivity, 9% on 1 value (mark 10%).", "For HfO2 and its alloys alone, the sizes were off by these amounts: static permittivity −31 to +145% (8 values).", "For ZrO2 and its alloys alone, the sizes were off by these amounts: static permittivity −11 to +27% (6 values); optical permittivity +9% (1 value).", "Laboratories differ by up to about half on these permittivities. Stiffnesses, piezoelectric constants, strained films and uncompensated vacancies weren't checked against measurements.", "Against denser k-meshes, in one or two doped cells, the semilocal permittivities, stiffnesses and e33 moved by 0.2% at most, and the shears' e by under 2%, but the one k-point splits tetragonal HfO2's two equal principal values by up to 6%.", "In 16 polar cells VASP, along our DFT code's patterns of shifts, differed on average by 2.9% in the ions' part of ε33, 3.7% in e33 and 0.6% in C33.", "In 3 doped hafnias, the standard deviation between two or three quasi-random arrangements was 0 to 2% in the monoclinic phase's mean static permittivity, 1 to 5% in the polar one's, 18 to 39% in the tetragonal one's and 7 to 43% in e33.", "In 5 doped zirconias, the standard deviation between two or three quasi-random arrangements was 0 to 1% in the monoclinic phase's mean static permittivity, 1 to 10% in the polar one's, 2 to 7% in the tetragonal one's and 3 to 32% in e33."], "doubts": ["Some of these results are doubtful; see the notes after them."], "phases": {"polar orthorhombic (Pca2₁)": {"mean_static_permittivity": {"r²SCAN+rVV10": 30.4, "r²SCAN": 32.2, "PBEsol": 31.8, "LDA": 28.9}, "static_permittivity_normal_to_the_film": {"r²SCAN+rVV10": 32.3, "r²SCAN": 35.6, "PBEsol": 32.7, "LDA": 29.4}, "static_permittivity_11_22_33": {"r²SCAN+rVV10": [23.5, 35.4, 32.3], "r²SCAN": [23.2, 37.8, 35.6], "PBEsol": [25.1, 37.7, 32.7], "LDA": [24.0, 33.1, 29.4]}, "mean_optical_permittivity": {"r²SCAN+rVV10": 5.05, "r²SCAN": 4.99, "PBEsol": 5.51, "LDA": 5.52}, "e33_C_per_m2": {"r²SCAN+rVV10": -2.62, "r²SCAN": -2.76, "PBEsol": -2.41, "LDA": -2.5}, "e31_C_per_m2": {"r²SCAN+rVV10": -3.86, "r²SCAN": -4.84, "PBEsol": -3.48, "LDA": -2.55}, "e32_C_per_m2": {"r²SCAN+rVV10": -2.5, "r²SCAN": -2.87, "PBEsol": -2.29, "LDA": -1.99}, "e15_C_per_m2": {"r²SCAN+rVV10": -0.65, "r²SCAN": -0.79, "PBEsol": -0.64, "LDA": -0.46}, "e24_C_per_m2": {"r²SCAN+rVV10": 0.52, "r²SCAN": 0.43, "PBEsol": 0.57, "LDA": 0.64}, "d33f_pm_per_V": {"r²SCAN+rVV10": -8.23, "r²SCAN": -10.31, "PBEsol": -7.75, "LDA": -7.95}, "C11_C22_C33_GPa": {"r²SCAN+rVV10": [182, 334, 322], "r²SCAN": [98, 307, 315], "PBEsol": [197, 327, 315], "LDA": [276, 356, 322]}, "C23_C13_C12_GPa": {"r²SCAN+rVV10": [101, 49, 48], "r²SCAN": [89, 18, 6], "PBEsol": [104, 60, 59], "LDA": [115, 87, 97]}, "C44_C55_C66_GPa": {"r²SCAN+rVV10": [76, 55, 88], "r²SCAN": [69, 33, 75], "PBEsol": [72, 54, 85], "LDA": [79, 70, 100]}, "gap_eV": {"r²SCAN+rVV10": 4.14, "r²SCAN": 4.2, "PBEsol": 3.64, "LDA": 3.61, "HSE06": 5.26}, "lattice_constants_A": {"r²SCAN+rVV10": [5.396, 5.199, 5.057], "r²SCAN": [5.415, 5.21, 5.082], "PBEsol": [5.382, 5.188, 5.042], "LDA": [5.335, 5.153, 4.995]}, "what_explains_them_in_r²SCAN+rVV10": {"angles_deg": [89.5, 89.8, 90.0], "volume_per_cation_site_A3": 35.47, "density_g_per_cm3": 6.171, "by_element": {"La": {"coordination": 6.9, "bond_A": 2.398, "bader_charge_e": 2.16, "mean_born_charge_e": 4.33, "shift_against_O_pm_per_MV_per_cm": 1.33, "shift_against_O_pm_per_percent_of_strain": -2.67}, "Zr": {"coordination": 6.5, "bond_A": 2.154, "bader_charge_e": 2.69, "mean_born_charge_e": 5.38, "shift_against_O_pm_per_MV_per_cm": 1.19, "shift_against_O_pm_per_percent_of_strain": -1.7}, "Ta": {"coordination": 6.0, "bond_A": 2.033, "bader_charge_e": 3.02, "mean_born_charge_e": 6.27, "shift_against_O_pm_per_MV_per_cm": 1.16, "shift_against_O_pm_per_percent_of_strain": -1.87}, "O": {"coordination": 3.2, "bond_A": 2.151, "bader_charge_e": -1.34, "mean_born_charge_e": -2.69}}, "mean_stress_in_the_plane_GPa": 7.2, "anions'_mean_polar_shift_A": 0.249, "effective_polar_frequency_per_cm": 266, "ions'_part_of_the_permittivity_33": {"linear": 27.3, "between fields of ±1 MV/cm": 27.4}, "with_the_ions_clamped": {"e33_C_per_m2": 0.6, "C33_GPa": 401}, "ions'_part_of_e33_C_per_m2": {"linear": -3.22, "between strains of ±0.5%": -3.23}}}, "tetragonal (P4₂/nmc)": {"orientation": "It has its fourfold axis in the film's plane.", "mean_static_permittivity": {"r²SCAN+rVV10": 52.8, "PBEsol": 48.2, "LDA": 39.0}, "static_permittivity_normal_to_the_film": {"r²SCAN+rVV10": 57.2, "PBEsol": 52.5, "LDA": 43.8}, "static_permittivity's_principal_values": {"r²SCAN+rVV10": [20.2, 56.0, 82.3], "PBEsol": [22.2, 51.2, 71.1], "LDA": [21.7, 42.2, 53.0]}, "mean_optical_permittivity": {"r²SCAN+rVV10": 4.99, "PBEsol": 5.44, "LDA": 5.45}, "gap_eV": {"r²SCAN+rVV10": 4.4, "PBEsol": 3.83, "LDA": 3.8, "HSE06": 5.53}, "lattice_constants_A": {"r²SCAN+rVV10": [5.396, 5.199, 5.073], "PBEsol": [5.382, 5.188, 5.061], "LDA": [5.335, 5.153, 5.015]}, "share_of_Hf_and_Zr_with_eight_bonds_of_those_that_vacancies_allow": {"r²SCAN+rVV10": 0.43, "PBEsol": 0.43, "LDA": 0.5}, "no_value": {"r²SCAN": "It relaxed to a structure nearer to the monoclinic phase. It ended 0.14 Å rms from the pure monoclinic phase, with 0 atoms over 0.7 Å from its sites, and 16% of the way to the tetragonal phase."}, "what_explains_them_in_r²SCAN+rVV10": {"angles_deg": [90.3, 91.3, 90.0], "volume_per_cation_site_A3": 35.57, "density_g_per_cm3": 6.153, "by_element": {"La": {"coordination": 7.6, "bond_A": 2.434, "bader_charge_e": 2.17, "mean_born_charge_e": 4.26, "shift_against_O_pm_per_MV_per_cm": 2.18}, "Zr": {"coordination": 6.0, "bond_A": 2.136, "bader_charge_e": 2.69, "mean_born_charge_e": 5.41, "shift_against_O_pm_per_MV_per_cm": 2.73}, "Ta": {"coordination": 5.2, "bond_A": 1.961, "bader_charge_e": 3.01, "mean_born_charge_e": 6.26, "shift_against_O_pm_per_MV_per_cm": 1.29}, "O": {"coordination": 2.9, "bond_A": 2.128, "bader_charge_e": -1.34, "mean_born_charge_e": -2.7}}, "mean_stress_in_the_plane_GPa": 5.3, "anions'_mean_tetragonal_shift_along_a_b_c_A": [0.35, 0.07, 0.03], "effective_polar_frequency_per_cm": 194, "ions'_part_of_the_permittivity_33": {"linear": 52.1, "between fields of ±1 MV/cm": 57.1}}}, "monoclinic (P2₁/c)": {"orientation": "It has its long axis (when stress-free) in the film's plane and its twofold axis in the film's plane.", "mean_static_permittivity": {"r²SCAN+rVV10": 21.7, "r²SCAN": 22.3, "PBEsol": 22.2, "LDA": 20.8}, "static_permittivity_normal_to_the_film": {"r²SCAN+rVV10": 25.2, "r²SCAN": 25.8, "PBEsol": 25.5, "LDA": 24.0}, "static_permittivity's_principal_values": {"r²SCAN+rVV10": [17.5, 21.8, 25.8], "r²SCAN": [18.0, 22.4, 26.6], "PBEsol": [18.3, 22.5, 25.8], "LDA": [17.3, 21.1, 24.2]}, "mean_optical_permittivity": {"r²SCAN+rVV10": 4.87, "r²SCAN": 4.85, "PBEsol": 5.3, "LDA": 5.3}, "gap_eV": {"r²SCAN+rVV10": 4.06, "r²SCAN": 4.09, "PBEsol": 3.53, "LDA": 3.5, "HSE06": 5.15}, "lattice_constants_A": {"r²SCAN+rVV10": [5.396, 5.199, 5.18], "r²SCAN": [5.415, 5.21, 5.192], "PBEsol": [5.382, 5.188, 5.174], "LDA": [5.335, 5.153, 5.136]}, "what_explains_them_in_r²SCAN+rVV10": {"angles_deg": [90.6, 99.0, 90.0], "volume_per_cation_site_A3": 35.88, "density_g_per_cm3": 6.1, "by_element": {"La": {"coordination": 6.7, "bond_A": 2.358, "bader_charge_e": 2.15, "mean_born_charge_e": 4.34, "shift_against_O_pm_per_MV_per_cm": 0.88}, "Zr": {"coordination": 6.6, "bond_A": 2.141, "bader_charge_e": 2.68, "mean_born_charge_e": 5.32, "shift_against_O_pm_per_MV_per_cm": 0.77}, "Ta": {"coordination": 6.2, "bond_A": 2.034, "bader_charge_e": 3.03, "mean_born_charge_e": 6.34, "shift_against_O_pm_per_MV_per_cm": 1.01}, "O": {"coordination": 3.3, "bond_A": 2.141, "bader_charge_e": -1.34, "mean_born_charge_e": -2.66}}, "mean_stress_in_the_plane_GPa": 0.2, "effective_polar_frequency_per_cm": 325, "ions'_part_of_the_permittivity_33": {"linear": 20.2, "between fields of ±1 MV/cm": 20.2}}}}, "changes": {"from": "ZrO2 with La on 6.25% of the cation sites and Ta on 6.25% of the cation sites, as a (001) film at 0% biaxial strain", "the polar phase's static permittivity normal to the film": {"r²SCAN+rVV10": 3.1, "r²SCAN": 5.2, "PBEsol": 2.8, "LDA": 1.4, "methods_agree_on_the_sign": "yes"}, "the polar phase's e33, in C/m²": {"r²SCAN+rVV10": -0.73, "r²SCAN": -1.07, "PBEsol": -0.68, "LDA": -0.53, "methods_agree_on_the_sign": "yes"}, "the polar phase's d33 with its plane clamped, in pm/V": {"r²SCAN+rVV10": -2.75, "r²SCAN": -5.51, "PBEsol": -2.64, "LDA": -2.24, "methods_agree_on_the_sign": "yes"}, "the tetragonal phase's static permittivity normal to the film, with its fourfold axis in the film's plane": {"r²SCAN+rVV10": -22.1, "PBEsol": -49.5, "LDA": -23.0, "methods_agree_on_the_sign": "yes"}}, "r²SCAN+rVV10_structure_of_the_polar_phase": {"cell_A": [[10.793, 0.0, 0.0], [0.0, 10.398, 0.0], [0.038, 0.083, 10.114]], "fractional_positions": {"La": "0.9938 0.9983 0.9977; 0.4937 0.5017 0.5012", "Zr": "0.9845 0.9927 0.4977; 0.0129 0.7532 0.7466; 0.0115 0.7550 0.2500; 0.9871 0.4921 0.9999; 0.9862 0.4925 0.5000; 0.0169 0.2567 0.7438; 0.0171 0.2603 0.2549; 0.7630 0.9932 0.7507; 0.7624 0.9915 0.2508; 0.7377 0.7579 0.0044; 0.7343 0.7637 0.5041; 0.7659 0.4922 0.2481; 0.7297 0.2574 0.9998; 0.7359 0.2518 0.4968; 0.4843 0.9925 0.0004; 0.4864 0.9943 0.5038; 0.5111 0.7606 0.7542; 0.5157 0.7604 0.2473; 0.4867 0.4936 0.9990; 0.5109 0.2544 0.7517; 0.2634 0.9879 0.7499; 0.2625 0.9920 0.2490; 0.2345 0.7499 0.9965; 0.2308 0.7584 0.4963; 0.2620 0.4888 0.7516; 0.2648 0.4943 0.2498; 0.2344 0.2579 0.0024; 0.2384 0.2563 0.5012", "Ta": "0.7678 0.4926 0.7509; 0.5137 0.2556 0.2501", "O": "0.8557 0.8494 0.8668; 0.8871 0.8599 0.6232; 0.8596 0.8627 0.3768; 0.8752 0.8455 0.1308; 0.9281 0.5850 0.8174; 0.8117 0.5910 0.5856; 0.9264 0.5945 0.3284; 0.8179 0.5902 0.0745; 0.8494 0.3670 0.8742; 0.8930 0.3641 0.6279; 0.8599 0.3614 0.3776; 0.8922 0.3621 0.1262; 0.9171 0.1044 0.8057; 0.8157 0.0917 0.5668; 0.9299 0.0956 0.3223; 0.8054 0.1011 0.0819; 0.6112 0.8825 0.8774; 0.6378 0.9073 0.6240; 0.6105 0.8889 0.3760; 0.6369 0.8936 0.1243; 0.6848 0.6364 0.8261; 0.5745 0.6843 0.5845; 0.6752 0.6464 0.3358; 0.5708 0.6569 0.0743; 0.6063 0.3884 0.8731; 0.6568 0.3847 0.6350; 0.6130 0.3713 0.3627; 0.6376 0.3891 0.1238; 0.6707 0.1484 0.8348; 0.5655 0.1621 0.5746; 0.6733 0.1515 0.3234; 0.5584 0.1611 0.0847; 0.3622 0.8589 0.8785; 0.3898 0.8638 0.6295; 0.3592 0.8682 0.3781; 0.3935 0.8618 0.1263; 0.4319 0.5939 0.8223; 0.3060 0.6037 0.5844; 0.4195 0.6053 0.3073; 0.3179 0.5877 0.0674; 0.3595 0.3620 0.8806; 0.3782 0.3472 0.6326; 0.3612 0.3508 0.3664; 0.3975 0.3550 0.1288; 0.4268 0.0930 0.8263; 0.3184 0.0907 0.5735; 0.4350 0.1047 0.3218; 0.3159 0.0904 0.0739; 0.1222 0.8740 0.8630; 0.1367 0.8906 0.6194; 0.1055 0.8897 0.3715; 0.1495 0.8762 0.1302; 0.1725 0.6424 0.8300; 0.0603 0.6585 0.5721; 0.1754 0.6531 0.3270; 0.0631 0.6562 0.0736; 0.1072 0.3824 0.8758; 0.1386 0.3914 0.6242; 0.1124 0.3911 0.3770; 0.1432 0.4009 0.1237; 0.1738 0.1454 0.8334; 0.0695 0.1570 0.5729; 0.1822 0.1523 0.3288; 0.0768 0.1762 0.0876"}}, "notes_on_the_results": {"doubts": ["The polar phase's softest strain has a modulus of 51 GPa in r²SCAN+rVV10, 28 GPa in r²SCAN, 50 GPa in PBEsol and 65 GPa in LDA, so the constants d that involve it are uncertain.", "In every method the tetragonal cell has distorted with the cell's own period, and only 43 to 50% of the Hf and Zr that could have eight bonds keep them. That can halve its permittivity."]}, "run_times": ["one phase's search with PET-MAD, and its r²SCAN+rVV10 relaxations in our DFT code, 6 runs (96 atoms): 161 to 600 s each on 8 vCPUs (AMD EPYC).", "one phase's r²SCAN+rVV10 relaxations in our DFT code as a clamped film, with starts and steps from PET-MAD, 3 runs (96 atoms): 142 to 664 s each on 8 vCPUs (AMD EPYC, Intel Xeon).", "r²SCAN+rVV10 relaxations and responses to fields and strains, for 3 phases, in our DFT code (96 atoms): 6,940 s on 16 vCPUs (Intel Xeon).", "the phases relaxed again in r²SCAN, in our DFT code, with steps from PET-MAD (96 atoms): 522 s on 8 vCPUs (Intel Xeon).", "r²SCAN relaxations and responses to fields and strains, for 2 phases, in our DFT code (96 atoms): 1,484 s on 16 vCPUs (Intel Xeon).", "the phases relaxed again in PBEsol, in our DFT code, with steps from PET-MAD (96 atoms): 189 s on 8 vCPUs (AMD EPYC).", "PBEsol relaxations and responses to fields and strains, for 3 phases, in our DFT code (96 atoms): 1,377 s on 16 vCPUs (Intel Xeon).", "the phases relaxed again in LDA, in our DFT code, with steps from PET-MAD (96 atoms): 281 s on 8 vCPUs (Intel Xeon).", "LDA relaxations and responses to fields and strains, for 3 phases, in our DFT code (96 atoms): 1,157 s on 16 vCPUs (Intel Xeon).", "HSE06 single points in our DFT code, with a search for lower electronic states (96 atoms): 1,133 s on 16 vCPUs (Intel Xeon)."]}